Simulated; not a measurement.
{"film": "amorphous In–Ga–Zn oxide (In:Ga:Zn = 2:1:3)", "defect": "one added H", "method": "Plane-wave PAW DFT in VASP 6.6.1, with the potentials In_d, Ga_d_GW, Zn, O and H, at 450 eV, in a periodic amorphous cell of about 72 metal atoms, made self-consistent at the one k-point (¼, ¼, ¼). Each run begins with a rough one in PBEsol, which in a charged cell gives a BRMIX warning, as it starts from neutral atoms. Every run is a single point at a structure that r²SCAN relaxed in our DFT code, in a cell that a learned potential had quenched. A defect's structure is a minimum from a search about one site. It needn't be the lowest there, nor its charge the stable one. The cell has one defect for about 100 O, and a uniform background cancels any charge. Its O are matched to the perfect film's by the least movement, which also names any vacant site, and a distance from the defect is from the nearest of that site and its H. The O K edge is the absorption of X-rays by one O's 1s electron, in the dipole approximation, as the mean of three polarisations. The cell is made self-consistent, without spin, with a whole 1s electron or half of one taken from that O and from the cell, in the meta-GGA r²SCAN or LAK. With that density held, the empty levels are found at four special k-points. A line's energy is its level, plus the cost in total energy of the whole hole in the same functional, plus one constant for each method, which puts crystalline ZnO's highest peak at 537.6 eV, the median of seven published spectra, which span 1.1 eV. Lines are Gaussians, 1 eV wide at half height, and there are no vibrations or excitations of a second electron. Everything is for 528 to 548 eV. The edge is where the cross-section first reaches 0.25 Mb, the mean energy is weighted by it, and a peak is a maximum that stands out by 3% of the highest. An initial-state shift is the depth of r²SCAN's 1s level with no hole, less the mean in the perfect cell. For that, the levels of the half of the atoms that lie furthest from the defect are aligned with the perfect cell's. The O is the hydroxyl's, or at a vacancy the one within 4 Å whose level the vacancy changes most, up or down. It's compared with the O at the same site of the perfect film. A film's spectrum would be the mean over all its O. The initial-state shifts aren't corrected for the charged defect's periodic images or background. In, Ga and Zn count as bonded to O within 2.65, 2.35 and 2.5 Å, and to H within 2.45, 2.2 and 2.25, and H to O within 1.3.", "film's_making": "The film is modelled by 7 cubic, periodic and stoichiometric cells of 162 atoms, with no surface and no hydrogen of their own. A learned potential cooled each from a melt, at 10 K/ps from 1,900 to 700 K, at no pressure. 3 more of this film's cells were dropped for beginning to crystallise. r²SCAN relaxed the cells to zero pressure, though a cube keeps a shear stress of about 1 GPa, and aged them: it put a vacancy (neutral, and +2) or a proton at each O, or a hydride beside each metal atom, relaxed, undid that and relaxed again, and kept any form that was over 0.04 eV lower with no O–O or metal–metal bond. A wider search can still find lower ones. A sputtered or ALD film isn't made so, and its structure may differ.", "known_errors": "At three sites in r²SCAN with a whole hole, a 3×3×3 mesh in place of the four k-points changed the cross-section by 1% on average, and moved the edge and peaks by at most 0.1 eV, though a faint peak can come or go. No larger cell was tried, and no second code has repeated a spectrum.", "lab_check": "Six measured peaks of crystalline β-Ga₂O₃, In₂O₃ and Mg(OH)₂ were compared with our nearest ones. On the scale that we had fixed beforehand, from the highest peaks of ZnO and MgO, r²SCAN's with a whole hole were 1.0 eV off on average, or 30% of the peaks' spacing, which misses our bar of 15%. That matched different peaks of MgO, so after seeing the spectra we set the scale here on ZnO alone. On it the miss is 0.5 eV (15%) with a whole hole in either functional, which is no fresh test. Half a hole does as well on the oxides, but gives no separate first peak in the hydroxide. The heights weren't checked, and we found no measured spectrum of a film like these or of a defect.", "series": "O K edges: added H atoms in amorphous In–Ga–Zn oxide (In:Ga:Zn = 2:1:3)", "cell": {"name": "cell 3, site 151", "atoms_with_no_defect": "In24 Ga12 Zn36 O90", "side_Å": 12.69, "film's_density_g/cm³": 6.06}, "charge": "+1", "hydrogen_is": "a hydroxyl", "atoms_within_4_Å_of_the_defect_or_described_below,_by_their_numbers_in_this_cell,_xyz_in_Å": "H 162: 0.00 0.00 0.00; O 115: -0.60 0.01 0.78; O 79: 0.88 -0.13 -1.61; Zn 48: -0.91 2.06 0.65; Ga 31: -1.09 -2.24 0.27; Ga 28: 0.42 0.20 2.52; O 148: 0.70 -2.53 0.26; In 16: 2.29 -1.23 -0.51; O 85: -1.98 -1.43 -1.09; O 151: 2.35 0.14 1.35; O 99: -0.14 2.60 -1.16; In 15: -0.88 -0.65 -2.67; O 86: 0.41 2.06 2.07; Zn 60: 1.40 1.65 -2.17; Zn 43: -3.28 -0.20 -0.45; O 147: 0.65 -1.69 3.00; In 12: 2.47 2.26 1.31; O 72: -2.03 -2.56 1.80; Zn 70: -1.80 2.43 -2.25; O 141: 2.91 2.21 -1.00; O 84: -1.28 0.10 3.58; Ga 25: 1.50 -2.97 1.90; O 107: -3.31 1.35 -1.62", "O": "atom 115", "is": "a hydroxyl's O", "neighbours_(and_how_many_O_each_metal_has)": "Ga at 2.02 Å (6 O), Zn at 2.08 Å (4 O); H at 0.987 Å", "from_the_defect_Å": 0.99, "in_the_perfect_film": "Ga at 1.88 Å (4 O), Ga at 1.90 Å (5 O), Zn at 1.96 Å (4 O)", "moved_from_there_Å": 0.16, "initial-state_shift_in_r²SCAN_eV": 0.63, "of_which_the_change_from_the_perfect_film_eV": 1.2, "absorption_in_the_perfect_film": {"cross-section_in_Mb_at_every_0.5_eV_from_528_eV": {"r²SCAN, whole hole": "0.00 0.00 0.00 0.00 0.00 0.02 0.05 0.11 0.20 0.31 0.43 0.59 0.89 1.09 0.96 0.80 0.71 0.64 0.61 0.69 0.84 0.86 0.82 0.83 0.79 0.69 0.64 0.62 0.58 0.50 0.44 0.42 0.38 0.31 0.27 0.29 0.32 0.31 0.29 0.29 0.32", "r²SCAN, half a hole": "0.00 0.00 0.00 0.00 0.02 0.05 0.09 0.15 0.22 0.31 0.38 0.46 0.70 1.05 1.07 0.88 0.75 0.64 0.64 0.79 0.94 0.94 0.98 0.97 0.89 0.88 0.90 0.89 0.82 0.70 0.61 0.56 0.45 0.36 0.35 0.36 0.36 0.35 0.33 0.35 0.38", "LAK, whole hole": "0.00 0.00 0.00 0.00 0.00 0.02 0.06 0.12 0.22 0.32 0.44 0.59 0.86 1.05 0.93 0.77 0.69 0.63 0.59 0.65 0.80 0.83 0.79 0.79 0.75 0.66 0.61 0.60 0.57 0.49 0.44 0.41 0.38 0.31 0.27 0.29 0.31 0.30 0.28 0.28 0.32"}, "peaks_in_eV_(and_Mb)": {"r²SCAN, whole hole": "534.5 (1.09), 538.3 (0.87)", "r²SCAN, half a hole": "534.7 (1.11), 539.2 (0.99)", "LAK, whole hole": "534.5 (1.05), 538.3 (0.84)"}, "edge_eV": {"r²SCAN, whole hole": 532.22, "r²SCAN, half a hole": 532.16, "LAK, whole hole": 532.15}, "mean_energy_eV": {"r²SCAN, whole hole": 538.81, "r²SCAN, half a hole": 539.18, "LAK, whole hole": 538.79}}, "absorption_with_the_defect": {"cross-section_in_Mb_at_every_0.5_eV_from_528_eV": {"r²SCAN, whole hole": "0.00 0.00 0.00 0.00 0.00 0.00 0.00 0.00 0.02 0.06 0.13 0.24 0.37 0.51 0.69 0.97 1.21 1.34 1.47 1.35 0.99 0.72 0.71 0.77 0.85 0.92 0.89 0.76 0.62 0.51 0.48 0.46 0.43 0.37 0.31 0.27 0.23 0.21 0.22 0.25 0.28", "r²SCAN, half a hole": "0.00 0.00 0.00 0.00 0.00 0.00 0.00 0.02 0.04 0.08 0.14 0.22 0.31 0.41 0.51 0.78 1.09 1.03 0.89 0.98 1.01 0.99 1.04 1.06 1.08 1.18 1.27 1.16 0.94 0.78 0.73 0.71 0.64 0.50 0.40 0.33 0.27 0.26 0.28 0.31 0.33", "LAK, whole hole": "0.00 0.00 0.00 0.00 0.00 0.00 0.00 0.00 0.02 0.06 0.12 0.23 0.36 0.49 0.65 0.90 1.19 1.38 1.50 1.38 1.01 0.71 0.65 0.70 0.78 0.85 0.86 0.77 0.64 0.53 0.47 0.45 0.43 0.38 0.32 0.28 0.24 0.21 0.21 0.24 0.28"}, "peaks_in_eV_(and_Mb)": {"r²SCAN, whole hole": "537.1 (1.48), 540.6 (0.92)", "r²SCAN, half a hole": "536.1 (1.11), 541.0 (1.27)", "LAK, whole hole": "537.1 (1.51), 540.8 (0.87)"}, "edge_eV": {"r²SCAN, whole hole": 533.54, "r²SCAN, half a hole": 533.68, "LAK, whole hole": 533.58}, "mean_energy_eV": {"r²SCAN, whole hole": 539.2, "r²SCAN, half a hole": 539.9, "LAK, whole hole": 539.23}}, "change_from_the_perfect_film_eV": {"edge": {"r²SCAN, whole hole": 1.32, "r²SCAN, half a hole": 1.52, "LAK, whole hole": 1.43}, "mean energy": {"r²SCAN, whole hole": 0.39, "r²SCAN, half a hole": 0.72, "LAK, whole hole": 0.44}}, "run_times": ["r²SCAN ground state, with core levels and field gradients, in VASP, 2 runs (162 to 163 atoms): 609 to 637 s each on 16 vCPUs (Intel Xeon).", "r²SCAN single point with a core hole, and its absorption at that density, in VASP, 2 runs (162 to 163 atoms): 1,956 to 2,431 s each on 16 vCPUs (AMD EPYC, Intel Xeon).", "r²SCAN single point with half a core hole, and its absorption at that density, in VASP, 2 runs (162 to 163 atoms): 1,936 to 2,169 s each on 16 vCPUs (Intel Xeon).", "LAK single point with a core hole, and its absorption at that density, in VASP, 2 runs (162 to 163 atoms): 2,152 to 2,271 s each on 16 vCPUs (AMD EPYC, Intel Xeon).", "LAK ground state, with core levels and field gradients, in VASP, 2 runs (162 to 163 atoms): 643 to 962 s each on 16 vCPUs (AMD EPYC, Intel Xeon)."]}